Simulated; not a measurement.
{"step": "HCOO* → HCO* + O*", "face": "Ir(100)", "about": "Part of a network of reactions for the thermal atomic layer deposition of Ir on itself. The slab was cut from the crystal at rev-vdW-DF2's lattice (a = 3.859 Å), and is 7.7 Å thick, with its lowest 60% of atoms held. In rev-vdW-DF2 its surface energy is 22% above that of the lowest face that was tried, (111). In rev-vdW-DF2's tests of this slab with Cl, CO and an adatom, a finer k-mesh than the energies' moved an energy of adsorption by up to 0.009 eV (0.5%), a wider cell (where the site was the same) by 0.02 eV (0.9%), and more held layers by 0.06 eV (3.3%), where the percentages are of those energies' mean size. This face is as it was cut. A real clean Ir(100) takes on a denser, nearly hexagonal top layer, which many adsorbates undo, and which wasn't calculated.", "method": "Plane-wave PAW DFT in our DFT code. rev-vdW-DF2 made the structures and vibrations, from starts that learned potentials proposed, and r²SCAN+rVV10, optB88-vdW and RPBE are single points on those structures. optB88-vdW is close kin to rev-vdW-DF2, so their agreement shows little, and RPBE has no dispersion, so it binds large fragments too weakly. A star marks what is adsorbed. Each fragment is alone in its cell on a clean face, where a film that grows is crowded and rough. Energies are electronic, with no zero-point energy unless they say so. The slab is Ir80, with its lowest 48 atoms held, in a cell of 1.19 nm² by 25 Å, with a dipole correction. Its k-mesh is 2×2 shifted for structures and 3×3 shifted for energies, which are extrapolated from a Gaussian smearing of 0.2 eV. Each energy had a search for lower electronic states. rev-vdW-DF2's also tested for a magnet, and the other methods have spin only where it found one. Wavenumbers are with the slab held still, so by the reduced mass the stretch of a bond to one of its atoms is too low, by up to about half where that atom is much the lighter. Reactants and products are each at their lowest found, and apart, from runs that aren't among those timed here. Atoms count as bonded within 1.22 times the sum of their covalent radii plus 0.1 Å, and hollows of different stacking aren't told apart.", "search": "The learned potential PET-MAD began 18 scans and 40 guesses with the bonds half made, and refined the lowest, which it also tried at 24 other places. Another learned potential climbed from 32 copies of the lowest tops. DFT tried 1 of the lowest paths, and a lower one may exist. Moves between sites and conformers are taken to be faster than the step. One calculator jumped between all these structures, which is the likely cause of any warning on its trajectory's energy.", "known_errors": ["Against 15 barriers of small molecules on Ru, Rh, Ir and NiAl, derived from measurements (three are those of functionals that match molecular beams, one of them RPBE), the mean absolute error was 0.41 eV (46% of the mean size) in rev-vdW-DF2, 0.50 (55%) in r²SCAN+rVV10, 0.35 (39%) in optB88-vdW and 0.16 (18%) in RPBE. On average rev-vdW-DF2 put the 7 from the gas 0.56 eV (77%) too low, the 5 splittings on the surface 0.29 eV (31%) too low and the 3 recombinations 0.28 eV (22%) too high. In rev-vdW-DF2, 29 differences between them of over 0.2 eV (0.87 on average) were 58% off, and 86% had the right sign. So rev-vdW-DF2 missed our pass mark (0.2 eV and 25%, with differences under 50% off and 85% right in sign). RPBE met it. Trends between faces are barely tested. No measured case had a halogen, a precursor or a large ligand, or was on Mo or a silicide.", "A random 162 steps were searched again on PET-MAD alone, about three times as hard and from another seed. In rev-vdW-DF2 its top was over 0.1 eV lower (about 14% of a typical barrier) in 24, and that much higher in 11. Only 10 of the lower ones were converged saddles that lead to the products, and those were at most 0.5 eV lower.", "As a test of the program alone, VASP made r²SCAN+rVV10 single points on the same structures for 1099 steps of smaller fragments without spin. Its barriers differed from our DFT code's by a mean 0.004 eV (0.6% of their mean size), and by at most 0.03."], "outcome": "The top is a saddle that was converged on DFT's forces, with a negative curvature along its mode. DFT relaxations from its two sides gave the structures before and after it. Those could stop at 0.05 eV/Å, so either may be a shelf and no true minimum.", "top_above_the_reactants_eV": {"rev-vdW-DF2": 0.71, "r²SCAN+rVV10": 0.73, "optB88-vdW": 0.75, "RPBE": 0.95, "range": "0.24 eV, 31% of their mean size (0.04 eV without RPBE)"}, "reaction_energy_eV": {"rev-vdW-DF2": 0.08, "r²SCAN+rVV10": 0.02, "optB88-vdW": 0.15, "RPBE": 0.38, "range": "0.36 eV, 229% of their mean size (0.13 eV without RPBE)", "signs": "too near zero to tell"}, "rates": {"about": "By transition-state theory, at kT/h over the highest in free energy of the top and the two sides, with no tunnelling, diffusion or count of equivalent paths. Where two fragments meet, a constant is per site, and is to be multiplied by both coverages. The adsorbate's atoms vibrate harmonically on a rigid slab, with imaginary modes and those under 50 cm⁻¹ raised to that, which understates the entropy of what is loosely bound.", "°C": [200, 300, 400], "forward": {"rev-vdW-DF2_zero_point_change_to_the_top_eV": -0.07, "rev-vdW-DF2_prefactor_over_the_top_at_300_°C_per_s": "1.2e+12", "log10_rate_constant_per_s": {"rev-vdW-DF2": [5.3, 6.5, 7.3], "r²SCAN+rVV10": [5.0, 6.3, 7.2], "optB88-vdW": [4.8, 6.1, 7.0], "RPBE": [2.7, 4.3, 5.5], "range": [2.6, 2.2, 1.8], "range_without_RPBE": [0.5, 0.4, 0.3]}}, "backward": {"rev-vdW-DF2_zero_point_change_to_the_top_eV": 0.01, "rev-vdW-DF2_prefactor_over_the_top_at_300_°C_per_s": "6.3e+12", "log10_rate_constant_per_s": {"rev-vdW-DF2": [6.0, 7.2, 8.1], "r²SCAN+rVV10": [5.1, 6.5, 7.4], "optB88-vdW": [6.3, 7.5, 8.3], "RPBE": [6.5, 7.6, 8.4], "range": [1.4, 1.1, 1.0], "range_without_RPBE": [1.2, 1.0, 0.9]}}}, "in_rev-vdW-DF2": {"apart": {"HCOO*": "O to 1 Ir (×2)", "HCO*": "C to 2 Ir; O to 2 Ir", "O*": "O to 2 Ir"}, "along_the_path": {"before": {"eV_against_the_top_on_the_structures_mesh": -0.21, "parting_O1–C2_Å": 1.44, "bonded": "O to 2 Ir; C to 1 Ir; O to 1 Ir"}, "top": {"eV_against_the_top_on_the_structures_mesh": 0.0, "parting_O1–C2_Å": 1.85, "bonded": "O to 2 Ir; C to 1 Ir; O to 1 Ir"}, "after": {"eV_against_the_top_on_the_structures_mesh": -0.49, "parting_O1–C2_Å": 2.94, "bonded": "O to 2 Ir; C to 1 Ir; O to 1 Ir"}}, "at_the_top": {"bonds_to_the_slab_Å": {"O1–Ir(s)": [1.99, 2.02], "C2–Ir(s)": [2.08], "O4–Ir(s)": [2.07]}, "own_bonds_Å": {"C2–H3": 1.1, "C2–O4": 1.28}, "bader_charge_e": -0.92, "bader_charges_e": {"O1": -0.77, "C2": 0.75, "H3": 0.1, "O4": -1.01}, "work_function_eV": {"clean": 5.81, "with_it": 5.71}, "d_band_centre_of_the_bonded_atoms_when_clean_eV": -2.02, "largest_move_of_a_slab_atom_Å": 0.13, "wavenumbers_cm-1": "377i 191 238 356 399 407 530 571 941 1175 1274 2952", "structure_Å": "O1 0.00 0.00 1.45; C2 -0.34 -1.78 1.83; H3 -0.95 -1.58 2.73; O4 0.83 -2.27 2.01; Ir(s) 1.47 0.32 0.09; Ir(s) -1.39 0.34 0.06; Ir(s) -1.29 -2.39 0.09; Ir(s) 1.51 -2.49 0.06"}}, "run_times": ["a search for a fragment's poses with the learned potential PET-MAD (84 atoms): 637 s on 16 vCPUs (AMD EPYC).", "a search for a step's saddles with the learned potential PET-MAD (84 atoms): 975 s on 16 vCPUs (Intel Xeon).", "rev-vdW-DF2 search for a saddle and its ends in our DFT code, with the learned potential PET-MAD choosing the steps (84 atoms): 374 s on 16 vCPUs (AMD EPYC).", "rev-vdW-DF2 relaxation of a slab in our DFT code (80 atoms): 58 s on 16 vCPUs (Intel Xeon).", "rev-vdW-DF2 single point on a slab in our DFT code, with a search for lower electronic states, 3 runs (80 to 84 atoms): 29 to 641 s each on 16 vCPUs (AMD EPYC).", "r²SCAN+rVV10 single point on a slab in our DFT code, with a search for lower electronic states, 2 runs (80 to 84 atoms): 193 to 243 s each on 16 vCPUs (AMD EPYC).", "optB88-vdW single point on a slab in our DFT code, with a search for lower electronic states, 2 runs (80 to 84 atoms): 49 to 106 s each on 16 vCPUs (AMD EPYC, Intel Xeon).", "RPBE single point on a slab in our DFT code, with a search for lower electronic states, 2 runs (80 to 84 atoms): 56 to 229 s each on 16 vCPUs (AMD EPYC, Intel Xeon).", "searches for saddles and their ends with a learned potential, and not DFT (84 atoms): 11 s on one shared H100.", "rev-vdW-DF2 force constants of an adsorbate by finite differences in our DFT code (84 atoms): 500 s on 16 vCPUs (AMD EPYC)."]}